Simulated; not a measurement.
{"material": "amorphous Ti₀.₉B₀.₁O₁.₁₉N₀.₅₁ on 4H-SiC", "family": "amorphous insulators on GaN and silicon carbide", "design": {"channel": "4H-SiC", "host": "Ti", "guest": "B", "share": 0.1, "nitrogen": 0.3}, "what": "one periodic stack of amorphous Ti₀.₉B₀.₁O₁.₁₉N₀.₅₁ and 4H-SiC(0001), with two interfaces", "formula": "Ti36B4C120H24N24O54Si120", "method": "Quenched from the melt with the learned potential PET-MAD, and partly relaxed in r²SCAN with the channel's inner planes held. The barriers use this stack's line-up, HSE06 edges for the channel, and dielectric-dependent PBE0 edges for the vibrating glass. The channel is two mirrored halves, whose backs are capped with hydrogen and face each other across a gap.", "check_against_measurements": {"summary": "Barriers for holes were compared with 18 photoemission values from three groups, mostly of simple oxides on GaN. A change of insulator within one group's values was 0.63 eV off, against 1.03 eV for predicting no change, but among the metal oxides alone it was hardly better than predicting no change. Barriers for electrons failed the same check (1.6 eV off, no better than no change), and oxynitrides, the interface's own dipole and the other properties are unchecked.", "properties": {"barrier for holes": {"bar": "missed, with an error in a change of 0.63 eV, where 0.5 was allowed and predicting no change gives 1.03", "least_change_taken_as_resolved": "0.65 eV"}}, "failed": {"barrier for electrons": "an error in a change of 1.63 eV, against a bar of 0.50 and 1.60 for predicting no change"}}, "known_limit": "Against 12 measured cases on GaN and SiC, ten of this method's conduction edges were within about 0.8 eV, as often high as low. MgO's was about 3 eV too low, and that of an oxide of Al and Ti 1.5 eV too high. So a change in the barrier for electrons between insulators was no better than predicting none.", "caveats": ["By our own rule, a cell is partly crystallised if its cations' strongest Bragg peak is over half a perfect crystal's. Glassy ones have 0.15 to 0.4 of it, and some lie between.", "The hybrid's gaps of these glasses can miss those of real films by about 2 eV either way. Silica's is 9.9 eV against a measured 8.9 (Afanas'ev and Stesmans, 2000), and MgO's barriers on GaN are 2.3 eV for holes and 0.1 for electrons, against a measured 1.2 and 2.8 (Supardan and colleagues, 2019)."], "quench_ps": 13.8, "partly_crystallised": false, "strongest_bragg_peak_of_the_cations": 0.237, "barriers_ev": {"electrons": -0.781, "holes": 0.936}, "r2scan_gap_at_one_k_point_ev": 1.45, "largest_force_left_ev_angstrom": 0.131, "structure_from_learned_potential": {"lattice_angstrom": [[9.228, 5.328, 0.0], [-9.228, 5.328, 0.0], [0.0, 0.0, 44.898]], "sites_fractional": [["Si", 0.9978, 0.4993, 0.6118], ["Si", 0.1715, 0.8457, 0.6131], ["Si", 0.0084, 0.0134, 0.6108], ["Si", 0.1679, 0.3359, 0.6082], ["Si", 0.3359, 0.671, 0.6112], ["Si", 0.3313, 0.1748, 0.6105], ["Si", 0.504, 0.5078, 0.61], ["Si", 0.6696, 0.8412, 0.6107], ["Si", 0.5008, 0.0067, 0.6099], ["Si", 0.6686, 0.3403, 0.6098], ["Si", 0.8397, 0.6748, 0.6107], ["Si", 0.831, 0.1709, 0.61], ["C", 0.1669, 0.6711, 0.5992], ["C", 0.3355, 0.0074, 0.5964], ["C", 0.169, 0.1725, 0.594], ["C", 0.3353, 0.5054, 0.5962], ["C", 0.5013, 0.8383, 0.5967], ["C", 0.5011, 0.3394, 0.5966], ["C", 0.6717, 0.6746, 0.5967], ["C", 0.836, 0.0057, 0.5972], ["C", 0.6668, 0.1718, 0.5958], ["C", 0.8369, 0.5063, 0.5962], ["C", 0.0041, 0.8422, 0.5974], ["C", 0.9995, 0.3362, 0.5963], ["Si", 0.1664, 0.6676, 0.5555], ["Si", 0.3333, 0.0011, 0.5546], ["Si", 0.1671, 0.1671, 0.5534], ["Si", 0.3338, 0.501, 0.5542], ["Si", 0.4999, 0.8339, 0.5545], ["Si", 0.4998, 0.3341, 0.5545], ["Si", 0.6678, 0.6682, 0.5545], ["Si", 0.8339, 0.0008, 0.5546], ["Si", 0.6664, 0.1674, 0.5541], ["Si", 0.8343, 0.5013, 0.5544], ["Si", 0.0011, 0.8351, 0.555], ["Si", 0.9995, 0.3337, 0.5542], ["C", 0.1667, 0.5, 0.5404], ["C", 0.3333, 0.8333, 0.5404], ["C", 0.1667, 1.0, 0.5404], ["C", 0.3333, 0.3333, 0.5404], ["C", 0.5, 0.6667, 0.5404], ["C", 0.5, 0.1667, 0.5404], ["C", 0.6667, 0.5, 0.5404], ["C", 0.8333, 0.8333, 0.5404], ["C", 0.6667, 1.0, 0.5404], ["C", 0.8333, 0.3333, 0.5404], ["C", 0.0, 0.6667, 0.5404], ["C", 0.0, 0.1667, 0.5404], ["Si", 0.1667, 0.5, 0.4982], ["Si", 0.3333, 0.8333, 0.4982], ["Si", 0.1667, 1.0, 0.4982], ["Si", 0.3333, 0.3333, 0.4982], ["Si", 0.5, 0.6667, 0.4982], ["Si", 0.5, 0.1667, 0.4982], ["Si", 0.6667, 0.5, 0.4982], ["Si", 0.8333, 0.8333, 0.4982], ["Si", 0.6667, 1.0, 0.4982], ["Si", 0.8333, 0.3333, 0.4982], ["Si", 0.0, 0.6667, 0.4982], ["Si", 0.0, 0.1667, 0.4982], ["C", 0.1667, 0.6667, 0.4842], ["C", 0.3333, 0.0, 0.4842], ["C", 0.1667, 0.1667, 0.4842], ["C", 0.3333, 0.5, 0.4842], ["C", 0.5, 0.8333, 0.4842], ["C", 0.5, 0.3333, 0.4842], ["C", 0.6667, 0.6667, 0.4842], ["C", 0.8333, 0.0, 0.4842], ["C", 0.6667, 0.1667, 0.4842], ["C", 0.8333, 0.5, 0.4842], ["C", 0.0, 0.8333, 0.4842], ["C", 0.0, 0.3333, 0.4842], ["Si", 0.1667, 0.6667, 0.4421], ["Si", 0.3333, 0.0, 0.4421], ["Si", 0.1667, 0.1667, 0.4421], ["Si", 0.3333, 0.5, 0.4421], ["Si", 0.5, 0.8333, 0.4421], ["Si", 0.5, 0.3333, 0.4421], ["Si", 0.6667, 0.6667, 0.4421], ["Si", 0.8333, 0.0, 0.4421], ["Si", 0.6667, 0.1667, 0.4421], ["Si", 0.8333, 0.5, 0.4421], ["Si", 0.0, 0.8333, 0.4421], ["Si", 0.0, 0.3333, 0.4421], ["C", 1.0, 0.5, 0.4282], ["C", 0.1667, 0.8333, 0.4282], ["C", 0.0, 0.0, 0.4282], ["C", 0.1667, 0.3333, 0.4282], ["C", 0.3333, 0.6667, 0.4282], ["C", 0.3333, 0.1667, 0.4282], ["C", 0.5, 0.5, 0.4282], ["C", 0.6667, 0.8333, 0.4282], ["C", 0.5, 1.0, 0.4282], ["C", 0.6667, 0.3333, 0.4282], ["C", 0.8333, 0.6667, 0.4282], ["C", 0.8333, 0.1667, 0.4282], ["Si", 1.0, 0.5, 0.386], ["Si", 0.1667, 0.8333, 0.386], ["Si", 0.0, 0.0, 0.386], ["Si", 0.1667, 0.3333, 0.386], ["Si", 0.3333, 0.6667, 0.386], ["Si", 0.3333, 0.1667, 0.386], ["Si", 0.5, 0.5, 0.386], ["Si", 0.6667, 0.8333, 0.386], ["Si", 0.5, 1.0, 0.386], ["Si", 0.6667, 0.3333, 0.386], ["Si", 0.8333, 0.6667, 0.386], ["Si", 0.8333, 0.1667, 0.386], ["C", 0.1667, 0.6667, 0.372], ["C", 0.3333, 0.0, 0.372], ["C", 0.1667, 0.1667, 0.372], ["C", 0.3333, 0.5, 0.372], ["C", 0.5, 0.8333, 0.372], ["C", 0.5, 0.3333, 0.372], ["C", 0.6667, 0.6667, 0.372], ["C", 0.8333, 0.0, 0.372], ["C", 0.6667, 0.1667, 0.372], ["C", 0.8333, 0.5, 0.372], ["C", 0.0, 0.8333, 0.372], ["C", 0.0, 0.3333, 0.372], ["H", 0.1667, 0.6667, 0.3482], ["H", 0.3333, 0.0, 0.3482], ["H", 0.1667, 0.1667, 0.3482], ["H", 0.3333, 0.5, 0.3482], ["H", 0.5, 0.8333, 0.3482], ["H", 0.5, 0.3333, 0.3482], ["H", 0.6667, 0.6667, 0.3482], ["H", 0.8333, 0.0, 0.3482], ["H", 0.6667, 0.1667, 0.3482], ["H", 0.8333, 0.5, 0.3482], ["H", 0.0, 0.8333, 0.3482], ["H", 0.0, 0.3333, 0.3482], ["Si", 0.996, 0.4973, 0.0005], ["Si", 0.1648, 0.8344, 0.0002], ["Si", 0.9963, 0.9949, 0.9997], ["Si", 0.1674, 0.3394, 0.9998], ["Si", 0.3351, 0.6667, 0.0016], ["Si", 0.3342, 0.1684, 0.9995], ["Si", 0.4971, 0.5006, 0.0008], ["Si", 0.6666, 0.8366, 0.9987], ["Si", 0.4969, 0.997, 0.0007], ["Si", 0.6651, 0.3364, 0.9999], ["Si", 0.8364, 0.6659, 0.9994], ["Si", 0.8365, 0.1662, 0.0009], ["C", 0.166, 0.6662, 0.0131], ["C", 0.3328, 0.001, 0.0144], ["C", 0.1647, 0.1672, 0.0121], ["C", 0.3331, 0.5008, 0.016], ["C", 0.5007, 0.8335, 0.0144], ["C", 0.4986, 0.3343, 0.0146], ["C", 0.6681, 0.6686, 0.0121], ["C", 0.8324, 0.9986, 0.0143], ["C", 0.6666, 0.1666, 0.0125], ["C", 0.8323, 0.5, 0.0147], ["C", 0.999, 0.8321, 0.0147], ["C", 0.9997, 0.3334, 0.0147], ["Si", 0.1664, 0.6665, 0.0558], ["Si", 0.3332, 0.0004, 0.0561], ["Si", 0.1663, 0.1668, 0.0553], ["Si", 0.3331, 0.4998, 0.0569], ["Si", 0.5004, 0.8333, 0.0563], ["Si", 0.4996, 0.3335, 0.0562], ["Si", 0.6672, 0.6673, 0.0554], ["Si", 0.8331, 0.9994, 0.0561], ["Si", 0.6667, 0.1668, 0.0556], ["Si", 0.8331, 0.5002, 0.0562], ["Si", 0.9997, 0.833, 0.0562], ["Si", 0.0002, 0.3334, 0.0564], ["C", 0.1667, 0.5, 0.07], ["C", 0.3333, 0.8333, 0.07], ["C", 0.1667, 1.0, 0.07], ["C", 0.3333, 0.3333, 0.07], ["C", 0.5, 0.6667, 0.07], ["C", 0.5, 0.1667, 0.07], ["C", 0.6667, 0.5, 0.07], ["C", 0.8333, 0.8333, 0.07], ["C", 0.6667, 1.0, 0.07], ["C", 0.8333, 0.3333, 0.07], ["C", 0.0, 0.6667, 0.07], ["C", 0.0, 0.1667, 0.07], ["Si", 0.1667, 0.5, 0.1122], ["Si", 0.3333, 0.8333, 0.1122], ["Si", 0.1667, 1.0, 0.1122], ["Si", 0.3333, 0.3333, 0.1122], ["Si", 0.5, 0.6667, 0.1122], ["Si", 0.5, 0.1667, 0.1122], ["Si", 0.6667, 0.5, 0.1122], ["Si", 0.8333, 0.8333, 0.1122], ["Si", 0.6667, 1.0, 0.1122], ["Si", 0.8333, 0.3333, 0.1122], ["Si", 0.0, 0.6667, 0.1122], ["Si", 0.0, 0.1667, 0.1122], ["C", 0.1667, 0.6667, 0.1262], ["C", 0.3333, 0.0, 0.1262], ["C", 0.1667, 0.1667, 0.1262], ["C", 0.3333, 0.5, 0.1262], ["C", 0.5, 0.8333, 0.1262], ["C", 0.5, 0.3333, 0.1262], ["C", 0.6667, 0.6667, 0.1262], ["C", 0.8333, 0.0, 0.1262], ["C", 0.6667, 0.1667, 0.1262], ["C", 0.8333, 0.5, 0.1262], ["C", 0.0, 0.8333, 0.1262], ["C", 0.0, 0.3333, 0.1262], ["Si", 0.1667, 0.6667, 0.1682], ["Si", 0.3333, 0.0, 0.1682], ["Si", 0.1667, 0.1667, 0.1682], ["Si", 0.3333, 0.5, 0.1682], ["Si", 0.5, 0.8333, 0.1682], ["Si", 0.5, 0.3333, 0.1682], ["Si", 0.6667, 0.6667, 0.1682], ["Si", 0.8333, 0.0, 0.1682], ["Si", 0.6667, 0.1667, 0.1682], ["Si", 0.8333, 0.5, 0.1682], ["Si", 0.0, 0.8333, 0.1682], ["Si", 0.0, 0.3333, 0.1682], ["C", 1.0, 0.5, 0.1821], ["C", 0.1667, 0.8333, 0.1821], ["C", 0.0, 0.0, 0.1821], ["C", 0.1667, 0.3333, 0.1821], ["C", 0.3333, 0.6667, 0.1821], ["C", 0.3333, 0.1667, 0.1821], ["C", 0.5, 0.5, 0.1821], ["C", 0.6667, 0.8333, 0.1821], ["C", 0.5, 1.0, 0.1821], ["C", 0.6667, 0.3333, 0.1821], ["C", 0.8333, 0.6667, 0.1821], ["C", 0.8333, 0.1667, 0.1821], ["Si", 1.0, 0.5, 0.2243], ["Si", 0.1667, 0.8333, 0.2243], ["Si", 0.0, 0.0, 0.2243], ["Si", 0.1667, 0.3333, 0.2243], ["Si", 0.3333, 0.6667, 0.2243], ["Si", 0.3333, 0.1667, 0.2243], ["Si", 0.5, 0.5, 0.2243], ["Si", 0.6667, 0.8333, 0.2243], ["Si", 0.5, 1.0, 0.2243], ["Si", 0.6667, 0.3333, 0.2243], ["Si", 0.8333, 0.6667, 0.2243], ["Si", 0.8333, 0.1667, 0.2243], ["C", 0.1667, 0.6667, 0.2384], ["C", 0.3333, 0.0, 0.2384], ["C", 0.1667, 0.1667, 0.2384], ["C", 0.3333, 0.5, 0.2384], ["C", 0.5, 0.8333, 0.2384], ["C", 0.5, 0.3333, 0.2384], ["C", 0.6667, 0.6667, 0.2384], ["C", 0.8333, 0.0, 0.2384], ["C", 0.6667, 0.1667, 0.2384], ["C", 0.8333, 0.5, 0.2384], ["C", 0.0, 0.8333, 0.2384], ["C", 0.0, 0.3333, 0.2384], ["H", 0.1667, 0.6667, 0.2622], ["H", 0.3333, 0.0, 0.2622], ["H", 0.1667, 0.1667, 0.2622], ["H", 0.3333, 0.5, 0.2622], ["H", 0.5, 0.8333, 0.2622], ["H", 0.5, 0.3333, 0.2622], ["H", 0.6667, 0.6667, 0.2622], ["H", 0.8333, 0.0, 0.2622], ["H", 0.6667, 0.1667, 0.2622], ["H", 0.8333, 0.5, 0.2622], ["H", 0.0, 0.8333, 0.2622], ["H", 0.0, 0.3333, 0.2622], ["N", 0.1872, 0.8747, 0.6508], ["Ti", 0.2144, 0.1107, 0.7212], ["N", 0.1831, 0.955, 0.9075], ["O", 0.6265, 0.7696, 0.8642], ["O", 0.7929, 0.4283, 0.8061], ["O", 0.4669, 0.8891, 0.7491], ["O", 0.2936, 0.2729, 0.8057], ["O", 0.8136, 0.1675, 0.6466], ["N", 0.8692, 0.1021, 0.6963], ["N", 0.0209, 0.1669, 0.9175], ["O", 0.6747, 0.7899, 0.7537], ["N", 0.4587, 0.4897, 0.9625], ["O", 0.9776, 0.4491, 0.8606], ["Ti", 0.9983, 0.8083, 0.935], ["O", 0.8621, 0.1653, 0.9643], ["Ti", 0.9981, 0.3071, 0.939], ["O", 0.5794, 0.2227, 0.873], ["O", 0.6618, 0.8482, 0.6478], ["Ti", 0.4174, 0.2007, 0.7829], ["O", 0.4375, 0.5603, 0.7037], ["O", 0.2825, 0.0546, 0.7585], ["Ti", 0.4984, 0.355, 0.9432], ["O", 0.1544, 0.94, 0.8148], ["O", 0.5017, 0.0149, 0.6466], ["Ti", 0.3619, 0.0497, 0.6678], ["Ti", 0.0166, 0.6303, 0.8693], ["Ti", 0.5011, 0.6691, 0.6684], ["O", 0.298, 0.7878, 0.7969], ["O", 0.6768, 0.356, 0.6456], ["N", 0.6797, 0.9909, 0.9123], ["O", 0.9075, 0.745, 0.7795], ["Ti", 0.4248, 0.7193, 0.8671], ["Ti", 0.4814, 0.9373, 0.8066], ["O", 0.7743, 0.1198, 0.8586], ["B", 0.2694, 0.8905, 0.8948], ["O", 0.6587, 0.4733, 0.696], ["O", 0.372, 0.2843, 0.9037], ["Ti", 0.9657, 0.523, 0.7263], ["O", 0.4203, 0.202, 0.7055], ["Ti", 0.8058, 0.5086, 0.6708], ["N", 0.3513, 0.1724, 0.961], ["Ti", 0.7315, 0.6903, 0.8468], ["O", 0.2185, 0.7707, 0.8769], ["Ti", 0.8474, 0.9909, 0.9323], ["O", 0.1354, 0.134, 0.8614], ["O", 0.7792, 0.4693, 0.7461], ["Ti", 0.097, 0.7732, 0.7933], ["Ti", 0.7426, 0.5296, 0.7824], ["N", 0.255, 0.9426, 0.7054], ["Ti", 0.5046, 0.7436, 0.7351], ["O", 0.4734, 0.1038, 0.8075], ["Ti", 0.4628, 0.5082, 0.8111], ["O", 0.354, 0.6507, 0.9647], ["O", 0.8555, 0.6629, 0.9628], ["Ti", 0.2349, 0.6007, 0.777], ["O", 0.0805, 0.6373, 0.7611], ["O", 0.8741, 0.3509, 0.917], ["N", 0.0988, 0.4174, 0.7939], ["O", 0.0769, 0.4266, 0.709], ["B", 0.3308, 0.5078, 0.9598], ["O", 0.9742, 0.4761, 0.9644], ["O", 0.5545, 0.4819, 0.8495], ["N", 0.3066, 0.1779, 0.6486], ["Ti", 0.9441, 0.3143, 0.6783], ["Ti", 0.6323, 0.3142, 0.7163], ["N", 0.817, 0.3534, 0.6983], ["Ti", 0.969, 0.4513, 0.8196], ["O", 0.9762, 0.4689, 0.6483], ["N", 0.0476, 0.6485, 0.8245], ["N", 0.9749, 0.6475, 0.6994], ["O", 0.3663, 0.5706, 0.8432], ["Ti", 0.1395, 0.2631, 0.7822], ["N", 0.0189, 0.9705, 0.7082], ["O", 0.4155, 0.6068, 0.7859], ["Ti", 0.2449, 0.4071, 0.7142], ["O", 0.5162, 0.5358, 0.6461], ["Ti", 0.6891, 0.0206, 0.6786], ["O", 0.8553, 0.6427, 0.8633], ["N", 0.6712, 0.656, 0.8062], ["N", 0.1618, 0.8448, 0.9623], ["O", 0.8775, 0.861, 0.9134], ["Ti", 0.8038, 0.8494, 0.7858], ["B", 0.1702, 0.1913, 0.6571], ["Ti", 0.3223, 0.9976, 0.9435], ["O", 0.0367, 0.0508, 0.6466], ["O", 0.6628, 0.9453, 0.8011], ["Ti", 0.7169, 0.9522, 0.8409], ["O", 0.1629, 0.3166, 0.6444], ["Ti", 0.0698, 0.8423, 0.6852], ["O", 0.6659, 0.8568, 0.9621], ["Ti", 0.83, 0.4722, 0.936], ["O", 0.9739, 0.9663, 0.9638], ["N", 0.2332, 0.2894, 0.7452], ["Ti", 0.6013, 0.0654, 0.8816], ["Ti", 0.4252, 0.0221, 0.7308], ["O", 0.5719, 0.8336, 0.6986], ["O", 0.5512, 0.2037, 0.7529], ["N", 0.1837, 0.3869, 0.9619], ["Ti", 0.0596, 0.0327, 0.8252], ["O", 0.2931, 0.5979, 0.7392], ["N", 0.8619, 0.8912, 0.833], ["Ti", 0.5404, 0.3633, 0.8798], ["O", 0.8522, 0.6758, 0.6474], ["O", 0.5767, 0.0904, 0.7013], ["B", 0.9982, 0.0878, 0.6979], ["O", 0.4768, 0.9733, 0.9642], ["O", 0.9731, 0.6465, 0.9136], ["Ti", 0.5163, 0.8594, 0.932], ["O", 0.6543, 0.4562, 0.9116], ["N", 0.4139, 0.9534, 0.9078], ["O", 0.4251, 0.6965, 0.9074], ["N", 0.5071, 0.9162, 0.8486], ["O", 0.5389, 0.4102, 0.783], ["N", 0.1501, 0.2167, 0.6906], ["Ti", 0.1676, 0.1333, 0.8995], ["N", 0.6615, 0.3575, 0.9623], ["O", 0.3544, 0.6684, 0.648], ["N", 0.9925, 0.0724, 0.7892]]}, "structure_after_r2scan": {"lattice_angstrom": [[9.228, 5.328, 0.0], [-9.228, 5.328, 0.0], [0.0, 0.0, 44.898]], "sites_fractional": [["Si", 0.9963, 0.4948, 0.6113], ["Si", 0.1681, 0.8399, 0.6125], ["Si", 0.0063, 0.0093, 0.6105], ["Si", 0.1666, 0.3324, 0.6085], ["Si", 0.3347, 0.6673, 0.6108], ["Si", 0.3306, 0.1713, 0.6099], ["Si", 0.5029, 0.504, 0.6095], ["Si", 0.6683, 0.837, 0.6103], ["Si", 0.4995, 0.0032, 0.6096], ["Si", 0.6675, 0.3361, 0.6093], ["Si", 0.8373, 0.6689, 0.6109], ["Si", 0.8292, 0.1662, 0.6096], ["C", 0.1655, 0.6673, 0.5991], ["C", 0.3336, 0.0033, 0.5964], ["C", 0.1678, 0.1698, 0.594], ["C", 0.3338, 0.5017, 0.5962], ["C", 0.5001, 0.8352, 0.5966], ["C", 0.5004, 0.3362, 0.5964], ["C", 0.6707, 0.671, 0.5967], ["C", 0.8345, 0.0019, 0.5969], ["C", 0.6657, 0.1682, 0.5957], ["C", 0.8356, 0.5024, 0.596], ["C", 0.0013, 0.8377, 0.5975], ["C", 0.9987, 0.3324, 0.5963], ["Si", 0.1661, 0.6667, 0.5554], ["Si", 0.333, 0.0005, 0.5545], ["Si", 0.167, 0.1669, 0.5534], ["Si", 0.3334, 0.5001, 0.5542], ["Si", 0.4998, 0.8335, 0.5544], ["Si", 0.4997, 0.3336, 0.5543], ["Si", 0.6679, 0.6677, 0.5545], ["Si", 0.8336, 0.0, 0.5545], ["Si", 0.6663, 0.1668, 0.554], ["Si", 0.8341, 0.5006, 0.5543], ["Si", 0.0003, 0.8342, 0.555], ["Si", 0.9994, 0.333, 0.5542], ["C", 0.1667, 0.5, 0.5404], ["C", 0.3333, 0.8333, 0.5404], ["C", 0.1667, 1.0, 0.5404], ["C", 0.3333, 0.3333, 0.5404], ["C", 0.5, 0.6667, 0.5404], ["C", 0.5, 0.1667, 0.5404], ["C", 0.6667, 0.5, 0.5404], ["C", 0.8333, 0.8333, 0.5404], ["C", 0.6667, 1.0, 0.5404], ["C", 0.8333, 0.3333, 0.5404], ["C", 0.0, 0.6667, 0.5404], ["C", 0.0, 0.1667, 0.5404], ["Si", 0.1667, 0.5, 0.4982], ["Si", 0.3333, 0.8333, 0.4982], ["Si", 0.1667, 1.0, 0.4982], ["Si", 0.3333, 0.3333, 0.4982], ["Si", 0.5, 0.6667, 0.4982], ["Si", 0.5, 0.1667, 0.4982], ["Si", 0.6667, 0.5, 0.4982], ["Si", 0.8333, 0.8333, 0.4982], ["Si", 0.6667, 1.0, 0.4982], ["Si", 0.8333, 0.3333, 0.4982], ["Si", 0.0, 0.6667, 0.4982], ["Si", 0.0, 0.1667, 0.4982], ["C", 0.1667, 0.6667, 0.4842], ["C", 0.3333, 0.0, 0.4842], ["C", 0.1667, 0.1667, 0.4842], ["C", 0.3333, 0.5, 0.4842], ["C", 0.5, 0.8333, 0.4842], ["C", 0.5, 0.3333, 0.4842], ["C", 0.6667, 0.6667, 0.4842], ["C", 0.8333, 0.0, 0.4842], ["C", 0.6667, 0.1667, 0.4842], ["C", 0.8333, 0.5, 0.4842], ["C", 0.0, 0.8333, 0.4842], ["C", 0.0, 0.3333, 0.4842], ["Si", 0.1667, 0.6667, 0.4421], ["Si", 0.3333, 0.0, 0.4421], ["Si", 0.1667, 0.1667, 0.4421], ["Si", 0.3333, 0.5, 0.4421], ["Si", 0.5, 0.8333, 0.4421], ["Si", 0.5, 0.3333, 0.4421], ["Si", 0.6667, 0.6667, 0.4421], ["Si", 0.8333, 0.0, 0.4421], ["Si", 0.6667, 0.1667, 0.4421], ["Si", 0.8333, 0.5, 0.4421], ["Si", 0.0, 0.8333, 0.4421], ["Si", 0.0, 0.3333, 0.4421], ["C", 1.0, 0.5, 0.4282], ["C", 0.1667, 0.8333, 0.4282], ["C", 0.0, 0.0, 0.4282], ["C", 0.1667, 0.3333, 0.4282], ["C", 0.3333, 0.6667, 0.4282], ["C", 0.3333, 0.1667, 0.4282], ["C", 0.5, 0.5, 0.4282], ["C", 0.6667, 0.8333, 0.4282], ["C", 0.5, 1.0, 0.4282], ["C", 0.6667, 0.3333, 0.4282], ["C", 0.8333, 0.6667, 0.4282], ["C", 0.8333, 0.1667, 0.4282], ["Si", 1.0, 0.5, 0.386], ["Si", 0.1667, 0.8333, 0.386], ["Si", 0.0, 0.0, 0.386], ["Si", 0.1667, 0.3333, 0.386], ["Si", 0.3333, 0.6667, 0.386], ["Si", 0.3333, 0.1667, 0.386], ["Si", 0.5, 0.5, 0.386], ["Si", 0.6667, 0.8333, 0.386], ["Si", 0.5, 1.0, 0.386], ["Si", 0.6667, 0.3333, 0.386], ["Si", 0.8333, 0.6667, 0.386], ["Si", 0.8333, 0.1667, 0.386], ["C", 0.1667, 0.6667, 0.372], ["C", 0.3333, 0.0, 0.372], ["C", 0.1667, 0.1667, 0.372], ["C", 0.3333, 0.5, 0.372], ["C", 0.5, 0.8333, 0.372], ["C", 0.5, 0.3333, 0.372], ["C", 0.6667, 0.6667, 0.372], ["C", 0.8333, 0.0, 0.372], ["C", 0.6667, 0.1667, 0.372], ["C", 0.8333, 0.5, 0.372], ["C", 0.0, 0.8333, 0.372], ["C", 0.0, 0.3333, 0.372], ["H", 0.1667, 0.6667, 0.3482], ["H", 0.3333, 0.0, 0.3482], ["H", 0.1667, 0.1667, 0.3482], ["H", 0.3333, 0.5, 0.3482], ["H", 0.5, 0.8333, 0.3482], ["H", 0.5, 0.3333, 0.3482], ["H", 0.6667, 0.6667, 0.3482], ["H", 0.8333, 0.0, 0.3482], ["H", 0.6667, 0.1667, 0.3482], ["H", 0.8333, 0.5, 0.3482], ["H", 0.0, 0.8333, 0.3482], ["H", 0.0, 0.3333, 0.3482], ["Si", 0.9946, 0.4941, 0.0005], ["Si", 0.1647, 0.8314, 0.0004], ["Si", 0.9958, 0.9919, 0.9996], ["Si", 0.1668, 0.337, 0.9996], ["Si", 0.335, 0.6642, 0.0016], ["Si", 0.3333, 0.1637, 0.9995], ["Si", 0.4958, 0.4971, 0.0005], ["Si", 0.6669, 0.8337, 0.9989], ["Si", 0.4969, 0.9935, 0.0005], ["Si", 0.6637, 0.3339, 0.9999], ["Si", 0.8357, 0.6632, 0.9991], ["Si", 0.8355, 0.163, 0.0007], ["C", 0.1653, 0.663, 0.013], ["C", 0.3329, 0.9975, 0.0145], ["C", 0.1643, 0.1646, 0.0119], ["C", 0.3325, 0.4986, 0.016], ["C", 0.5007, 0.831, 0.0145], ["C", 0.4973, 0.3313, 0.0146], ["C", 0.6675, 0.6655, 0.0119], ["C", 0.8324, 0.9966, 0.0142], ["C", 0.6661, 0.1642, 0.0122], ["C", 0.8316, 0.4978, 0.0146], ["C", 0.9985, 0.8295, 0.0146], ["C", 0.9986, 0.3306, 0.0145], ["Si", 0.1662, 0.6659, 0.0558], ["Si", 0.3332, 0.9997, 0.0562], ["Si", 0.1662, 0.1664, 0.0552], ["Si", 0.333, 0.4994, 0.0569], ["Si", 0.5003, 0.8329, 0.0563], ["Si", 0.4993, 0.333, 0.0562], ["Si", 0.667, 0.6666, 0.0553], ["Si", 0.8331, 0.9991, 0.0561], ["Si", 0.6665, 0.1663, 0.0555], ["Si", 0.8328, 0.4998, 0.0562], ["Si", 0.9995, 0.8325, 0.0562], ["Si", 0.9999, 0.3328, 0.0563], ["C", 0.1667, 0.5, 0.07], ["C", 0.3333, 0.8333, 0.07], ["C", 0.1667, 1.0, 0.07], ["C", 0.3333, 0.3333, 0.07], ["C", 0.5, 0.6667, 0.07], ["C", 0.5, 0.1667, 0.07], ["C", 0.6667, 0.5, 0.07], ["C", 0.8333, 0.8333, 0.07], ["C", 0.6667, 1.0, 0.07], ["C", 0.8333, 0.3333, 0.07], ["C", 0.0, 0.6667, 0.07], ["C", 0.0, 0.1667, 0.07], ["Si", 0.1667, 0.5, 0.1122], ["Si", 0.3333, 0.8333, 0.1122], ["Si", 0.1667, 1.0, 0.1122], ["Si", 0.3333, 0.3333, 0.1122], ["Si", 0.5, 0.6667, 0.1122], ["Si", 0.5, 0.1667, 0.1122], ["Si", 0.6667, 0.5, 0.1122], ["Si", 0.8333, 0.8333, 0.1122], ["Si", 0.6667, 1.0, 0.1122], ["Si", 0.8333, 0.3333, 0.1122], ["Si", 0.0, 0.6667, 0.1122], ["Si", 0.0, 0.1667, 0.1122], ["C", 0.1667, 0.6667, 0.1262], ["C", 0.3333, 0.0, 0.1262], ["C", 0.1667, 0.1667, 0.1262], ["C", 0.3333, 0.5, 0.1262], ["C", 0.5, 0.8333, 0.1262], ["C", 0.5, 0.3333, 0.1262], ["C", 0.6667, 0.6667, 0.1262], ["C", 0.8333, 0.0, 0.1262], ["C", 0.6667, 0.1667, 0.1262], ["C", 0.8333, 0.5, 0.1262], ["C", 0.0, 0.8333, 0.1262], ["C", 0.0, 0.3333, 0.1262], ["Si", 0.1667, 0.6667, 0.1682], ["Si", 0.3333, 0.0, 0.1682], ["Si", 0.1667, 0.1667, 0.1682], ["Si", 0.3333, 0.5, 0.1682], ["Si", 0.5, 0.8333, 0.1682], ["Si", 0.5, 0.3333, 0.1682], ["Si", 0.6667, 0.6667, 0.1682], ["Si", 0.8333, 0.0, 0.1682], ["Si", 0.6667, 0.1667, 0.1682], ["Si", 0.8333, 0.5, 0.1682], ["Si", 0.0, 0.8333, 0.1682], ["Si", 0.0, 0.3333, 0.1682], ["C", 1.0, 0.5, 0.1821], ["C", 0.1667, 0.8333, 0.1821], ["C", 0.0, 0.0, 0.1821], ["C", 0.1667, 0.3333, 0.1821], ["C", 0.3333, 0.6667, 0.1821], ["C", 0.3333, 0.1667, 0.1821], ["C", 0.5, 0.5, 0.1821], ["C", 0.6667, 0.8333, 0.1821], ["C", 0.5, 1.0, 0.1821], ["C", 0.6667, 0.3333, 0.1821], ["C", 0.8333, 0.6667, 0.1821], ["C", 0.8333, 0.1667, 0.1821], ["Si", 1.0, 0.5, 0.2243], ["Si", 0.1667, 0.8333, 0.2243], ["Si", 0.0, 0.0, 0.2243], ["Si", 0.1667, 0.3333, 0.2243], ["Si", 0.3333, 0.6667, 0.2243], ["Si", 0.3333, 0.1667, 0.2243], ["Si", 0.5, 0.5, 0.2243], ["Si", 0.6667, 0.8333, 0.2243], ["Si", 0.5, 1.0, 0.2243], ["Si", 0.6667, 0.3333, 0.2243], ["Si", 0.8333, 0.6667, 0.2243], ["Si", 0.8333, 0.1667, 0.2243], ["C", 0.1667, 0.6667, 0.2384], ["C", 0.3333, 0.0, 0.2384], ["C", 0.1667, 0.1667, 0.2384], ["C", 0.3333, 0.5, 0.2384], ["C", 0.5, 0.8333, 0.2384], ["C", 0.5, 0.3333, 0.2384], ["C", 0.6667, 0.6667, 0.2384], ["C", 0.8333, 0.0, 0.2384], ["C", 0.6667, 0.1667, 0.2384], ["C", 0.8333, 0.5, 0.2384], ["C", 0.0, 0.8333, 0.2384], ["C", 0.0, 0.3333, 0.2384], ["H", 0.1667, 0.6667, 0.2622], ["H", 0.3333, 0.0, 0.2622], ["H", 0.1667, 0.1667, 0.2622], ["H", 0.3333, 0.5, 0.2622], ["H", 0.5, 0.8333, 0.2622], ["H", 0.5, 0.3333, 0.2622], ["H", 0.6667, 0.6667, 0.2622], ["H", 0.8333, 0.0, 0.2622], ["H", 0.6667, 0.1667, 0.2622], ["H", 0.8333, 0.5, 0.2622], ["H", 0.0, 0.8333, 0.2622], ["H", 0.0, 0.3333, 0.2622], ["N", 0.1799, 0.8652, 0.6505], ["Ti", 0.217, 0.0923, 0.7212], ["N", 0.1887, 0.9339, 0.9076], ["O", 0.6265, 0.7326, 0.866], ["O", 0.7877, 0.3802, 0.8067], ["O", 0.4653, 0.8624, 0.7497], ["O", 0.2966, 0.2475, 0.8063], ["O", 0.8124, 0.1578, 0.6464], ["N", 0.8741, 0.0849, 0.6953], ["N", 0.0174, 0.1722, 0.9173], ["O", 0.664, 0.7486, 0.7538], ["N", 0.4539, 0.4811, 0.9623], ["O", 0.9841, 0.4181, 0.8626], ["Ti", 0.0066, 0.8039, 0.9351], ["O", 0.8605, 0.16, 0.9638], ["Ti", 0.9959, 0.3111, 0.9397], ["O", 0.5756, 0.1927, 0.8731], ["O", 0.6597, 0.84, 0.6476], ["Ti", 0.4221, 0.1674, 0.7833], ["O", 0.433, 0.5445, 0.7027], ["O", 0.2842, 0.0344, 0.7579], ["Ti", 0.4886, 0.3424, 0.9431], ["O", 0.1518, 0.9063, 0.8138], ["O", 0.4973, 0.0099, 0.6464], ["Ti", 0.3566, 0.039, 0.6667], ["Ti", 0.0145, 0.597, 0.8702], ["Ti", 0.4974, 0.6598, 0.6677], ["O", 0.2943, 0.7532, 0.7975], ["O", 0.6748, 0.3455, 0.6452], ["N", 0.6799, 0.9708, 0.9118], ["O", 0.9005, 0.7035, 0.78], ["Ti", 0.4286, 0.6853, 0.8689], ["Ti", 0.478, 0.8956, 0.8069], ["O", 0.7691, 0.0859, 0.8568], ["B", 0.2683, 0.864, 0.8954], ["O", 0.6557, 0.4474, 0.6971], ["O", 0.3607, 0.2513, 0.9043], ["Ti", 0.9666, 0.4987, 0.7262], ["O", 0.4162, 0.1747, 0.7048], ["Ti", 0.8038, 0.4925, 0.6707], ["N", 0.3499, 0.1603, 0.9612], ["Ti", 0.7259, 0.6494, 0.8472], ["O", 0.2121, 0.7406, 0.8782], ["Ti", 0.8546, 0.9987, 0.933], ["O", 0.1165, 0.1005, 0.8613], ["O", 0.7792, 0.4354, 0.7465], ["Ti", 0.0902, 0.7354, 0.7942], ["Ti", 0.7424, 0.4889, 0.7838], ["N", 0.2578, 0.9174, 0.705], ["Ti", 0.5016, 0.7176, 0.7344], ["O", 0.4752, 0.0631, 0.8069], ["Ti", 0.4485, 0.4608, 0.8132], ["O", 0.3577, 0.65, 0.9648], ["O", 0.8554, 0.659, 0.9623], ["Ti", 0.2306, 0.5652, 0.7789], ["O", 0.0797, 0.6057, 0.7615], ["O", 0.8703, 0.3494, 0.917], ["N", 0.0914, 0.3814, 0.7948], ["O", 0.0809, 0.4128, 0.7075], ["B", 0.3302, 0.505, 0.9595], ["O", 0.9691, 0.4708, 0.9644], ["O", 0.5452, 0.443, 0.8499], ["N", 0.3051, 0.1697, 0.6482], ["Ti", 0.9498, 0.3037, 0.6762], ["Ti", 0.6377, 0.291, 0.7163], ["N", 0.8184, 0.3322, 0.6972], ["Ti", 0.9638, 0.4104, 0.8217], ["O", 0.9739, 0.4612, 0.648], ["N", 0.0431, 0.609, 0.8251], ["N", 0.9707, 0.6236, 0.7001], ["O", 0.361, 0.5332, 0.8454], ["Ti", 0.1401, 0.2337, 0.783], ["N", 0.0251, 0.9543, 0.7067], ["O", 0.4039, 0.5643, 0.7888], ["Ti", 0.2455, 0.3888, 0.7146], ["O", 0.5151, 0.5282, 0.6457], ["Ti", 0.6951, 0.006, 0.6787], ["O", 0.8455, 0.595, 0.8622], ["N", 0.6641, 0.6122, 0.8065], ["N", 0.1642, 0.8402, 0.9623], ["O", 0.9323, 0.9046, 0.91], ["Ti", 0.7847, 0.7968, 0.7872], ["B", 0.1696, 0.1834, 0.6568], ["Ti", 0.3252, 0.9885, 0.9429], ["O", 0.0351, 0.0479, 0.646], ["O", 0.658, 0.8968, 0.8019], ["Ti", 0.713, 0.9137, 0.8419], ["O", 0.1605, 0.3117, 0.6449], ["Ti", 0.074, 0.8193, 0.6865], ["O", 0.6695, 0.8522, 0.9622], ["Ti", 0.8218, 0.4677, 0.9363], ["O", 0.974, 0.9614, 0.9636], ["N", 0.2289, 0.2644, 0.7453], ["Ti", 0.5955, 0.0346, 0.8808], ["Ti", 0.4267, 0.9959, 0.7302], ["O", 0.5744, 0.8168, 0.6988], ["O", 0.5498, 0.1764, 0.7527], ["N", 0.1826, 0.3875, 0.9619], ["Ti", 0.0499, 0.9926, 0.8253], ["O", 0.2944, 0.57, 0.741], ["N", 0.8544, 0.8471, 0.8327], ["Ti", 0.5254, 0.3256, 0.8809], ["O", 0.8469, 0.6591, 0.6476], ["O", 0.5848, 0.0721, 0.7027], ["B", 0.0031, 0.0717, 0.6969], ["O", 0.4784, 0.9668, 0.9639], ["O", 0.9667, 0.64, 0.9131], ["Ti", 0.5149, 0.8406, 0.9329], ["O", 0.643, 0.4348, 0.9109], ["N", 0.4142, 0.9278, 0.9077], ["O", 0.4271, 0.6731, 0.9095], ["N", 0.5023, 0.8769, 0.8492], ["O", 0.5392, 0.3733, 0.7841], ["N", 0.1527, 0.2023, 0.6906], ["Ti", 0.1297, 0.0894, 0.8996], ["N", 0.6562, 0.3539, 0.9622], ["O", 0.3527, 0.6632, 0.6477], ["N", 0.996, 0.0453, 0.7903]]}, "definitions": "The barrier for holes is the channel's valence edge less the insulator's, and that for electrons is the insulator's conduction edge less the channel's. By our own rule, the glass's valence edge passes over one filled level for every 20 anions, which in oxides usually puts it 0.2 to 0.7 eV under the highest, and with nitrogen can put it further. Its conduction edge passes over up to as many empty levels that are spread over fewer than ten atoms.", "run_times": ["r²SCAN and HSE06 on the channel's crystal (8 atoms): 8 s on 16 vCPUs (Intel Xeon).", "melt, quench and vibrations of the glass with PET-MAD, 6 runs (108 atoms): 790 to 1,838 s each on 4 vCPUs (AMD EPYC, Intel Xeon).", "r²SCAN relaxation of the glass in the DFT code, 6 runs (108 atoms): 291 to 974 s each on 16 vCPUs (AMD EPYC, Intel Xeon).", "levels of the glass in the DFT code, once with HSE06 and twice with dielectric-dependent PBE0, 6 runs (108 atoms): 263 to 928 s each on 16 vCPUs (AMD EPYC, Intel Xeon).", "melt and quench of the insulator on the channel with PET-MAD, 10 runs (286 atoms): 912 to 1,858 s each on 16 vCPUs (AMD EPYC, Intel Xeon).", "r²SCAN relaxation of the stack in the DFT code, 10 runs (382 atoms): 251 to 550 s each on 16 vCPUs (AMD EPYC, Intel Xeon)."]}